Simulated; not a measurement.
{"material": "amorphous Hf₀.₇Ta₀.₃O₂.₁₅ on Si₃Ge", "family": "amorphous insulators on silicon, germanium and other cubic channels", "design": {"channel": "Si3Ge", "host": "Hf", "guest": "Ta", "share": 0.3, "nitrogen": 0}, "what": "band alignment of amorphous Hf₀.₇Ta₀.₃O₂.₁₅ and Si₃Ge(001), as the mean of 10 stacks", "method": "A stack is periodic, with two abrupt interfaces on Si₃Ge(001), and has no native oxide, interlayer, hydrogen or fixed charge. The insulator has just enough extra anions to take the electrons of the faces' cut bonds. The channel is an unstrained, ordered cell of eight atoms, and not a random alloy. The insulator was melted and quenched between the faces by the learned potential PET-MAD, with every mass set to 25 u, under restraints that keep the channel whole, its back bonds free of anions, the anions apart and the film unpolarised. Then r²SCAN relaxed it for up to about eight steps at one k-point, with the channel's inner planes held, and lined up the two sides by the potentials at their atoms. The insulator's edges are medians over 6 cells of the glass alone, which PET-MAD quenched and r²SCAN relaxed. They are from PBE0 with 1/ε∞ of exact exchange, in one snapshot of PET-MAD's zero-point and 300 K vibrations. The channel's edges are HSE06's at r²SCAN's lattice, with the valence edge raised as spin–orbit coupling raises r²SCAN's. The code is our DFT code, but for the channel's lattice and spin–orbit shift and the glass's ε∞, which are VASP's. The optical permittivity is from r²SCAN in VASP.", "check_against_measurements": {"summary": "This method failed its check, against internal photoemission from one group on 12 channels and photoemission from seven groups on silicon. Between channels, a change in the insulator's conduction edge over the channel's valence edge was 0.68 eV off (root mean square), where 0.5 was allowed and predicting no change gives 0.70. A change of insulator was 0.69 eV off for electrons, against 0.64, and 0.87 for holes, against 0.92. Without silica, both were about twice as far off as predicting no change. Against internal photoemission, the conduction edges of insulators other than silica lay 0.5 eV too low on silicon, on average, and 0.5 eV too high on germanium. Barriers for holes were 0.7 eV too high on average, and Al₂O₃'s and HfO₂'s on silicon 0.9 to 2.3 eV too high. Nine of the alloy channels weren't compared, SiGe among them. The channel's gap, which the barrier for electrons subtracts, is unchecked, as are the density, the permittivity and the bonds.", "properties": {}}, "caveats": ["The potential feels no long-range field, and it sets where the ions near the interface end up, and so the interface's dipole. Melting eight pairs again in r²SCAN moved their mean barriers by up to 0.7 eV, and the standard errors leave that out.", "A stack has a gap if r²SCAN gives it over 0.3 eV at its one k-point. The others are averaged in, and the mean is unsound if they are the majority.", "By our own rule, a cell is partly crystallised if its cations' strongest Bragg peak is over half a perfect crystal's. Glassy ones have 0.15 to 0.4 of it, and some lie between.", "The hybrid's gaps of these glasses can miss those of real films by about 2 eV either way. Silica's is 9.9 eV against a measured 8.9 (Afanas'ev and Stesmans, 2000)."], "against_photoemission": "This very pair wasn't compared. In the check's HfO₂ on Si, the insulator's conduction edge over the channel's valence edge is 0.65 eV below the median of 3 series of measurements (whose values span 0.1 eV), and the barrier for holes is 1.12 eV above the median of 6 series of measurements (whose values span 0.6 eV). In the check's Hf₀.₇Si₀.₃O₂ on Si, the insulator's conduction edge over the channel's valence edge is 0.37 eV below the median of 2 series of measurements (whose values span 0.5 eV), and the barrier for holes is 1.20 eV above the median of 2 series of measurements (whose values span 0.6 eV). In the check's Hf₀.₉Si₀.₁O₂ on Si, the insulator's conduction edge over the channel's valence edge is 0.25 eV below one group's measured value, and the barrier for holes is 0.63 eV above one group's measured value. This design may miss by another amount.", "percent_of_stacks_with_a_gap": 90.0, "channel_gap_ev": 0.915, "values": {"electron_barrier_ev": 1.363, "hole_barrier_ev": 3.481, "insulator_gap_ev": 5.759, "density_g_cm3": 8.324, "optical_permittivity": 4.123}, "standard_errors_of_sampling": {"electron_barrier_ev": 0.141, "hole_barrier_ev": 0.126, "insulator_gap_ev": 0.126, "density_g_cm3": 0.115, "optical_permittivity": 0.044}, "standard_deviation_between_stacks_ev": 0.34, "with_the_glass_edges_from": {"r2scan": {"electron_barrier_ev": 0.768, "hole_barrier_ev": 2.613}, "hse06": {"electron_barrier_ev": 1.177, "hole_barrier_ev": 3.31}, "dielectric_dependent_pbe0_at_rest": {"electron_barrier_ev": 1.54, "hole_barrier_ev": 3.651}}, "partly_crystallised_but_counted_with_the_rest": {"stacks": "0 of 10", "cells_of_the_glass": "0 of 6"}, "definitions": "The barrier for holes is the channel's valence edge less the insulator's, and that for electrons is the insulator's conduction edge less the channel's. By our own rule, the glass's valence edge passes over one filled level for every 20 anions, which in oxides usually puts it 0.2 to 0.7 eV under the highest, and with nitrogen can put it further. Its conduction edge passes over up to as many empty levels that are spread over fewer than ten atoms.", "run_times": ["r²SCAN and HSE06 on the channel's crystal in our DFT code (8 atoms): 120 s on 16 vCPUs (Intel Xeon).", "melt, quench and vibrations of the glass with PET-MAD, 6 runs (104 atoms): 1,465 to 3,469 s each on 4 vCPUs (AMD EPYC, Intel Xeon).", "r²SCAN relaxation of the glass in our DFT code, 6 runs (104 atoms): 164 to 480 s each on 16 vCPUs (AMD EPYC).", "levels of the glass in our DFT code, once with HSE06 and twice with dielectric-dependent PBE0, 6 runs (104 atoms): 425 to 805 s each on 16 vCPUs (AMD EPYC, Intel Xeon).", "melt and quench of the insulator on the channel with PET-MAD, 10 runs (211 atoms): 519 to 1,513 s each on 16 vCPUs (AMD EPYC, Intel Xeon).", "r²SCAN relaxation of the stack in our DFT code, 10 runs (211 atoms): 161 to 414 s each on 16 vCPUs (AMD EPYC, Intel Xeon)."]}